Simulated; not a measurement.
{"formula": "La3AgSiS7", "space_group": "P6_3", "property": "point defect", "of": {"defect": "Co on La's site"}, "method": {"name": "HSE06 supercell at one k-point, with the atoms held where r²SCAN left them after a search in PBEsol, and corrected for its size", "program": "VASP 6.6.1, with our DFT code for the band gap and the permittivities, and pydefect 0.10.1 for the correction", "known_error": "Twelve levels of V to Ni in five semiconductors, none an oxide or halide, lay 0.2 eV too near the valence band on average and up to 0.75."}, "notes": ["Charges from +2 to −4 were calculated, in a supercell of 48 atoms whose images lie 10.5 Å apart. There, at one mean-value k-point, away from Γ, VASP relaxed 46 defect structures with PBEsol, and then, with r²SCAN, the best at each charge that the defect held. A relaxation stops, often at its first step in the second functional, once it is predicted to gain under 4 meV more in the first or 8 meV in the second, and that gain is counted. One that runs out of steps may have up to 50 meV left. The size correction (after Kumagai and Oba) uses a static permittivity of 14.9 to 15.6 by axis.", "VASP then ran HSE06 on five of the defect's structures and on the perfect cell, with the atoms held. Those are the states that were stable in r²SCAN or might become so, with any other spin that lay lowest in PBEsol but that neither of the two could hold, and the hybrid hasn't tested any other charge. The valence-band top is the perfect cell's highest level, moved by r²SCAN's step from its k-point to the true top, and the gap of 2.8 eV is HSE06's by our DFT code.", "The remaining notes are on the crystal's structure and ground state.", "r²SCAN puts Cu's and Ag's filled d levels too high, so such a compound's gap is typically 0.6 to 1.1 eV too narrow, and can close."], "caution": "Some of these results are doubtful; see the notes after them.", "values": {"host_band_gap_eV": 2.8, "stable_charges": [2, 1, -1, -2], "transition_levels": [{"charges": "+2/+1", "above_valence_band_eV": 0.21, "below_conduction_band_eV": 2.58}, {"charges": "+1/-1", "above_valence_band_eV": 0.26, "below_conduction_band_eV": 2.54}, {"charges": "-1/-2", "above_valence_band_eV": 2.28, "below_conduction_band_eV": 0.52}]}, "structure": {"cell": {"a": 10.497, "c": 5.817}, "sites": [["Ag", "2a", 0, 0, 0], ["La", "6c", 0.121, 0.3596, 0.0363], ["Si", "2b", "1/3", "2/3", 0.6251], ["S", "2b", "1/3", "2/3", 0.2638], ["S", "6c", 0.0868, 0.2637, 0.5243], ["S", "6c", 0.1194, 0.5935, 0.7659]], "relaxed_in": "r²SCAN", "starting_structure": "a measured one from the Crystallography Open Database"}, "ground_state": {"method": "r²SCAN", "program": "our DFT code", "energy_above_hull_meV_per_atom": 0, "magnetic_order": "none"}, "notes_on_the_results": {"notes": ["As the Fermi level rises through the gap, the defect's charge goes from +2 to +1, then −1, then −2. (+2/+1) lies 0.21 eV above the valence-band top and 2.58 eV below the conduction-band bottom. (+1/−1) lies 0.26 eV above the valence-band top and 2.54 eV below the conduction-band bottom. It takes more than one electron at once (negative U), and there the charge 0 lies 0.24 eV higher. (−1/−2) lies 2.28 eV above the valence-band top and 0.52 eV below the conduction-band bottom.", "Counting from the valence-band top, the study from r²SCAN's energies, in the same gap, has (+2/+1) at 0.37 eV; (+1/−1) at 0.55 eV; (−1/−2) at 2.01 eV.", "At a charge of −1, with three unpaired electrons and 92% of the atoms' spin on one Co, it has 4 S at 2.33 to 2.68 Å and 1 Ag at 3.08 Å, where La had 8 S at 2.92 to 3.15 Å and 1 Ag at 3.33 Å (of which 4 S are now 3.73 to 4.19 Å away), and lies 1.1 Å off the site. At a charge of +1, with one unpaired electron and 68% of the atoms' spin on one Co, it has 5 S at 2.26 to 2.51 Å and 1 Ag at 3.00 Å, where La had 8 S at 2.92 to 3.15 Å and 1 Ag at 3.33 Å (of which 4 S are now 3.98 to 4.96 Å away), and lies 2.0 Å off the site, and one Ag atom has moved 1.6 Å towards the defect's site. At a charge of −2, with two unpaired electrons and 96% of the atoms' spin on one Co, it has 3 S at 2.26 to 2.30 Å and 1 Ag at 2.89 Å, where La had 8 S at 2.92 to 3.15 Å and 1 Ag at 3.33 Å (of which 5 S are now 3.31 to 4.52 Å away), and lies 1.5 Å off the site. At a charge of +2, with two unpaired electrons and 87% of the atoms' spin on one Co, it has 5 S at 2.28 to 2.42 Å and 1 Ag at 3.04 Å, where La had 8 S at 2.92 to 3.15 Å and 1 Ag at 3.33 Å (of which 4 S are now 3.99 to 5.01 Å away), and lies 2.1 Å off the site, and one Ag atom has moved 1.6 Å towards the defect's site.", "Where Co has a partly filled d or f shell, its levels are less sure, since its structures and spins come from semilocal functionals, and a hybrid too can misplace such a shell. Much of the conduction-band bottom lies on La, whose 4f levels r²SCAN misplaces, so the defect's levels are less sure than usual. That near the valence-band top, and at so high a charge, (+2/+1) may not lie in the gap at all, given the error of the correction for the cell's size.", "At a charge of +1 and +2 it has moved so far that it is really an interstitial beside a vacancy. An electron that might trap itself beside it wasn't sought. Only the nearest neighbours are listed, so longer bonds may be left out.", "In r²SCAN another spin lay about as low at a charge of +1. The hybrid may not have been run with that spin, so such a charge may be more stable than it seems here.", "HSE06 often makes so wide a gap too narrow, by a few tenths of an eV or, in the widest, by over 2 eV, so levels may lie further from one edge or both than is given, and one just inside the true gap may be missed."]}, "run_times": {"this_property": ["Our DFT code, r²SCAN single point (24 atoms, 36 k-points): 22 s on 4 vCPUs (AMD EPYC).", "Our DFT code, HSE06 single point with band energies (24 atoms, 36 k-points, bands at 2 k-points): 3.0 min on 32 vCPUs (AMD EPYC).", "Our DFT code, r²SCAN single point with band energies (24 atoms, 45 k-points, bands at 4 k-points): 31 s on 4 vCPUs (AMD EPYC).", "Our DFT code, r²SCAN DFPT Γ-point phonons, permittivity and Born charges with their ground state (24 atoms, 45 k-points, further k-points of its own for the field's response): 2.6 min on 16 vCPUs (AMD EPYC).", "pydefect, finite-size charge corrections, 51 runs: 2 to 4 s each on 4 vCPUs, summing to 2.1 min.", "Its runs, timed or not, include those on the perfect crystal, and the semilocal search for the defect's structures."]}}